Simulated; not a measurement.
{"formula": "AuIn2", "space_group": "Fm-3m", "property": "sound speeds, the Debye temperature, and rough estimates of the thermal conductivity", "method": {"name": "Christoffel's equation for sound, starting from the crystal as relaxed in MS2", "program": "VASP 6.6.1", "run_in": "MS2", "by_quantity": ["Debye temperature, longitudinal speed of sound, transverse speed of sound: MS2, from the elastic constants"], "in_general": "The elastic constants, from strained cells in the ground state's own method, give the speeds and the Debye temperature. Cahill's model gives the conductivity of a glass, and Slack's formula a rough one for the crystal, with no scattering calculated and the anharmonicity guessed from Poisson's ratio. In our test on 51 measured crystals, with r²SCAN's elastic constants, Slack's was typically off by a factor of 2.6, either way. The ground state's own program gives the stresses. Our own scripts fit the elastic constants to them, and apply the published formulas."}, "values": {"longitudinal_sound_speed_of_a_polycrystal_in_km/s": 3.26, "shear_sound_speed_of_a_polycrystal_in_km/s": 1.55, "Debye_mean_of_the_sound_speeds_in_km/s": 1.74, "highest_sound_speed_in_any_direction_in_km/s": 3.32, "lowest_sound_speed_in_any_direction_in_km/s": 1.42, "acoustic_impedance_of_a_polycrystal_in_MRayl": 33.5, "Debye_temperature_from_the_elastic_constants_in_K": 182, "least_lattice_thermal_conductivity_at_300_K_by_Cahill's_model_in_W/(m_K)": 0.42, "lattice_thermal_conductivity_at_300_K_by_Slack's_formula_in_W/(m_K)": null}, "structure": {"cell": {"a": 6.51}, "sites": [["Au", "4a", 0, 0, 0], ["In", "8c", 0.25, 0.25, 0.25]], "relaxed_in": "MS2", "starting_structure": "a measured one from the Crystallography Open Database"}, "notes_on_the_results": {"notes": ["Sound, from the elastic constants by VASP's MS2: in a polycrystal 3.26 km/s lengthwise and 1.55 in shear, from a bulk modulus of 76.7 GPa, a shear modulus of 24.5 GPa and a density of 10.27 g/cm³. Its acoustic impedance is 33.5 MRayl.", "The three waves' speeds in km/s are 3.19, 1.63 and 1.63 along a. Over all directions they range from 1.42 to 3.32.", "Debye temperature: 182 K, from a mean speed of 1.74 km/s, which is over the single crystal's directions and weights the slowest waves most.", "Cahill's model gives 0.42 W/(m K) at 300 K for the conductivity that its lattice would have as a glass, which is roughly the least that it could have.", "In MS2 it is a metal, whose electrons carry and scatter heat, so Slack's estimate is left out."]}, "run_times": {"this_calculation": ["The learned potential PET-OMat, finite-difference Hessian to precondition DFT's relaxation for the elastic constants, 2 runs (3 atoms): 9 s each on 4 vCPUs (AMD EPYC).", "VASP, MS2 relaxation in a fixed cell for the elastic constants, 2 runs (3 atoms, 16×16×16 k-mesh, 3 steps): 15 to 17 min each on 16 vCPUs.", "Together these used 8.6 vCPU-hours."]}}